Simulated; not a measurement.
{"formula": "Pd13S2", "space_group": "P-1", "property": "electric field gradients and quadrupole couplings", "method": {"name": "r²SCAN", "program": "dft", "known_error": "In our tests on 74 crystals, 83 quadrupole couplings of various elements lay typically 10% from the measured ones, and within 25% four times in five, though small ones can be far off."}, "notes": ["The gradients are for atoms at rest. Vzz is the tensor's principal value of largest size. A coupling is the size of eQVzz/h, for the isotope's tabulated quadrupole moment Q (Stone, IAEA, INDC(NDS)-0833, 2021). A site's number counts its element's sites in the structure's order."], "caution": "Some of these results are doubtful; see the notes after them.", "values": {"sites": {"Pd1": {"Vzz_1e21_V_per_m2": null}, "Pd2": {"Vzz_1e21_V_per_m2": null}, "Pd3": {"Vzz_1e21_V_per_m2": null}, "Pd4": {"Vzz_1e21_V_per_m2": null}, "Pd5": {"Vzz_1e21_V_per_m2": null}, "Pd6": {"Vzz_1e21_V_per_m2": null}, "Pd7": {"Vzz_1e21_V_per_m2": null}, "S": {"Vzz_1e21_V_per_m2": -1.42, "asymmetry": 0.19, "Vzz_axis": "at 13° to its shortest bond (to Pd)", "isotope": "33S", "quadrupole_coupling_size_MHz": 2.38, "highest_NQR_line_MHz": 1.2}}}, "structure": {"cell": {"a": 4.964, "b": 6.594, "c": 7.755, "alpha": 66.51, "beta": 88.28, "gamma": 82.43}, "sites": [["Pd", "1a", 0, 0, 0], ["Pd", "2i", 0.0502, 0.5313, 0.3031], ["Pd", "2i", 0.2086, 0.0536, 0.6086], ["Pd", "2i", 0.2362, 0.6089, 0.9307], ["Pd", "2i", 0.289, 0.1876, 0.2134], ["Pd", "2i", 0.4142, 0.6609, 0.5738], ["Pd", "2i", 0.4549, 0.2328, 0.8596], ["S", "2i", 0.1946, 0.8386, 0.3024]], "relaxed_in": "r²SCAN", "starting_structure": "a calculated one from the Alexandria database"}, "ground_state": {"method": "r²SCAN", "program": "dft", "energy_above_hull_meV_per_atom": 41, "magnetic_order": "none"}, "notes_on_the_results": {"notes": ["In 10²¹ V/m², Vzz comes out as +6.45 (asymmetry 0.20) at Pd1, +7.63 (asymmetry 0.19) at Pd2, +8.73 (asymmetry 0.05) at Pd3, −0.92 (asymmetry 0.90) at Pd4, +6.61 (asymmetry 0.21) at Pd5, +7.82 (asymmetry 0.06) at Pd6 and +8.31 (asymmetry 0.09) at Pd7. That isn't given as a value, since it's what is left of large parts that cancel, on which our codes have disagreed.", "By Löwdin's projections, S's p orbital along the axis of Vzz holds 1.39 electrons, and the two across it 1.35 each on average. These counts move charge from anions to cations, so they compare only between sites with like neighbours, and to about 0.03 electron. In our tests an imbalance of under 0.2 electron followed the gradient poorly.", "Where the asymmetry is near 1, Vzz's sign and axis say little."]}, "run_times": {"this_property": ["r²SCAN single point with electric field gradients, 2 runs (15 atoms): 35 s (420 k-points) and 66 s (882 k-points) on 16 vCPUs (AMD EPYC).", "r²SCAN single point (15 atoms, 420 k-points): 65 s on 16 vCPUs (AMD EPYC).", "Together these used 44 vCPU-minutes."]}}